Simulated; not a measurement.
{"material": "amorphous Al₆₈La₃₂ oxide", "nominal_atomic_percent": {"Al": 27.2, "La": 12.8, "O": 60.0}, "how_its_cells_were_made": "The learned potential PET-MAD-S 1.6 cooled 6 melts of about 100 atoms (starting temperature 3400 to 3700 K) at 74 to 81 K/ps, with its pressure corrected to DFT's, to 45% of their starting temperature, and then to 300 K in a few ps. VASP, in r²SCAN+rVV10 without spin, then relaxed each glass's atoms and volume at 0 K. Springs kept the hot anions from pairing. So fast a quench leaves more disorder than a real glass has, and the composition may really crystallise or unmix.", "cell": "Number 6 of 6. One cell's values scatter about the glass's.", "atoms_in_the_cell": {"Al": 27, "La": 13, "O": 60}, "structure": {"method": "A learned potential's quench, last relaxed in r²SCAN+rVV10 by our DFT code.", "cubic_cell_side_angstrom": 10.978, "positions_angstrom": {"Al": [[7.01, 6.87, 6.44], [2.48, 5.12, 3.5], [2.13, 1.74, 7.77], [10.3, 9.71, 4.81], [10.34, 5.85, 2.41], [4.46, 6.18, 1.5], [9.89, 6.79, 5.12], [10.26, 1.08, 3.64], [5.97, 2.02, 4.54], [10.56, 7.87, 10.25], [2.16, 1.16, 10.82], [3.76, 10.18, 1.03], [8.78, 5.15, 10.49], [3.08, 10.57, 6.93], [4.51, 7.94, 7.66], [3.08, 7.58, 10.91], [5.36, 5.64, 9.26], [6.91, 4.21, 6.43], [8.97, 8.71, 7.39], [5.25, 1.9, 1.42], [7.33, 2.14, 10.32], [7.16, 10.29, 3.87], [4.55, 2.74, 9.51], [8.09, 0.78, 1.32], [3.14, 3.73, 0.92], [7.36, 7.29, 9.61], [9.37, 3.42, 8.51]], "La": [[1.57, 5.17, 9.03], [8.36, 1.02, 6.46], [0.15, 3.74, 5.33], [4.34, 8.33, 4.13], [0.01, 3.01, 1.13], [3.84, 4.72, 6.3], [5.96, 10.22, 9.53], [1.17, 8.08, 6.77], [7.39, 4.57, 3.06], [7.8, 8.13, 1.73], [2.6, 1.23, 3.83], [10.36, 10.86, 9.27], [0.92, 9.01, 1.99]], "O": [[10.14, 1.7, 5.29], [5.52, 7.43, 8.99], [6.09, 5.36, 7.51], [4.87, 0.46, 0.54], [1.63, 0.02, 7.94], [4.69, 3.19, 0.27], [9.3, 4.87, 1.28], [10.23, 4.78, 9.28], [0.56, 2.32, 3.3], [8.16, 0.61, 10.54], [7.07, 5.5, 5.22], [4.13, 8.96, 10.81], [0.41, 10.65, 3.73], [7.15, 8.69, 10.66], [3.08, 1.78, 9.36], [6.27, 0.34, 4.96], [10.96, 8.1, 4.53], [0.04, 6.02, 6.26], [2.12, 10.53, 0.48], [10.13, 7.49, 2.0], [8.58, 7.76, 5.77], [3.17, 7.43, 1.76], [8.42, 3.41, 10.03], [3.47, 10.16, 2.77], [7.88, 7.39, 7.96], [6.97, 5.6, 10.16], [1.78, 4.28, 0.03], [2.48, 3.73, 4.61], [0.53, 1.59, 10.43], [2.56, 2.11, 1.34], [9.53, 1.31, 2.06], [9.07, 6.92, 10.46], [4.27, 9.69, 7.87], [10.45, 9.37, 0.19], [5.44, 7.67, 6.2], [2.73, 9.44, 5.64], [3.07, 6.86, 7.71], [0.9, 5.14, 2.75], [1.35, 7.37, 10.44], [8.87, 10.57, 4.27], [10.43, 8.33, 8.54], [4.9, 2.1, 3.13], [5.61, 3.11, 5.9], [8.05, 10.15, 7.97], [4.18, 4.29, 8.79], [7.25, 10.51, 2.12], [1.6, 3.39, 7.39], [9.49, 5.54, 3.93], [9.86, 1.81, 8.14], [6.98, 2.24, 1.14], [10.23, 9.81, 6.54], [6.59, 8.66, 3.73], [7.55, 2.69, 4.2], [8.42, 3.62, 7.04], [4.11, 6.08, 10.72], [6.04, 1.9, 9.18], [3.18, 1.27, 6.36], [3.67, 4.76, 2.23], [3.16, 6.3, 4.59], [6.05, 6.36, 2.12]]}}, "density": {"method": "The volume that VASP's r²SCAN+rVV10 gave after the learned potential's quench.", "known_error": "It was 4% from the measured density (root mean square) in 45 oxide glasses and dense films.", "g_per_cm3": 4.39}, "thermal_conductivity": {"method": "Calculated by the harmonic theory of Allen and Feldman, in r²SCAN+rVV10 without spin, by our plane-wave PAW DFT code. That relaxed the cell's atoms again at its volume, to 0.003 eV/Å, and found its force constants by perturbation theory, at 500 eV and Γ. They were interpolated to 4×4×4 wavevectors, with the long-ranged forces of the Born charges. A mode's diffusivity sums its couplings to the others by the heat flux, and we gave that sum's delta function a Gaussian's standard deviation of 1.2 meV, which is four spacings of the lower half of the modes. The modes have Bose–Einstein statistics, and the structure is frozen at every temperature. Anharmonicity, the long free paths of sound waves, any electrons' heat and a film's interfaces are left out.", "known_error": "It usually reads low, and it failed its check on films. For about 55 bulk oxide glasses at room temperature, it gave a median 0.8 of the measured value, and 0.65 to 1.1 for eight in ten. About a quarter of those were measured as diffusivities, which we multiplied by our own heat capacities. For 19 oxide and nitride films the median was 0.8 too, but that range was 0.5 to 1.6, and it predicted the changes between one laboratory's films no better than assuming none. In–Zn and In–Ga–Zn oxides read 0.45 to 0.75, and no oxide of Hf or Zr could be checked. Other temperatures are nearly unchecked, and the cold values can be much lower still, as Si₃N₄'s was at 100 K.", "at_300_k_w_per_m_k": 0.843, "along_x_y_and_z_at_300_k_w_per_m_k": [0.813, 0.865, 0.849], "by_temperature_w_per_m_k": {"100 K": 0.398, "150 K": 0.565, "200 K": 0.688, "250 K": 0.777, "300 K": 0.843, "400 K": 0.926, "500 K": 0.974, "600 K": 1.0}}, "dielectric_response": {"method": "Perturbation theory in r²SCAN+rVV10 by our DFT code, on a shifted 2×2×2 mesh, with the ions' part from the harmonic modes at Γ. One soft mode can dominate that part in a cell.", "known_error": "These weren't themselves checked against measurements. In 356 oxide cells both constants were a median 2% above those of a method in VASP, whose static constant erred by about 25% against measured oxides. That one was 1.6 to 1.8 times too high for five of nine films with much La or Zr, and only 0.4 to 0.6 of the four highest measured constants, those of Nb₂O₅, SrTa₂O₆, LaLuO₃ and a bismuth borate.", "electronic_dielectric_constant": 3.3, "static_dielectric_constant": 13.7, "mean_born_charges_e": {"Al": 2.66, "La": 4.01, "O": -2.06}}, "run_times": ["r²SCAN+rVV10 relaxation, perturbation theory with a field and Allen–Feldman sums in our DFT code (100 atoms): 434 s on 16 vCPUs (AMD EPYC)."]}